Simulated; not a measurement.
{"formula": "MnAuBr6", "space_group": "C2/m", "property": "electric field gradients and quadrupole couplings", "method": {"name": "r²SCAN+U+rVV10 (U = 1.7 eV on Mn)", "program": "dft", "known_error": "These runs use the DFT code's usual PAW data, as the ground state did."}, "notes": ["The gradients are for atoms at rest. Vzz is the tensor's principal value of largest size. A coupling is the size of eQVzz/h, for the isotope's tabulated quadrupole moment Q (Stone, IAEA, INDC(NDS)-0833, 2021). A site's number counts its element's sites in the structure's order.", "Spin–orbit coupling is left out, which can move the gradients at and beside Au. In our tests it moved some heavy elements' by next to nothing, and Bi's in Bi₂Se₃ by over half.", "The gradients are those of the magnetic state, whose order, uneven filling of the orbitals or slight distortion can give a site a gradient or an asymmetry that the structure's symmetry forbids. Where it makes a site's atoms differ, the largest is given. An NQR line leaves out the hyperfine field of that order, which would split it.", "The remaining notes are on the crystal's structure and ground state.", "In our tests on five chlorides and bromides, the gap in r²SCAN with a U was up to 1.5 eV too narrow.", "r²SCAN+U+rVV10 can choose the wrong magnetic order, or give one to a crystal that really has none."], "caution": "The crystal's structure or ground state is in some doubt; see the notes after the results.", "values": {"sites": {"Mn": {"Vzz_1e21_V_per_m2": -1.32, "asymmetry": 0.61, "isotope": "55Mn", "quadrupole_coupling_size_MHz": 10.5, "highest_NQR_line_MHz": 2.97}, "Au": {"Vzz_1e21_V_per_m2": 4.64, "asymmetry": 0.1, "Vzz_axis": "at 75° to its shortest bond (to Br)", "isotope": "197Au", "quadrupole_coupling_size_MHz": 61.4, "highest_NQR_line_MHz": 30.7}, "Br1": {"Vzz_1e21_V_per_m2": 38.8, "asymmetry": 0.12, "isotope": "79Br", "quadrupole_coupling_size_MHz": 290, "highest_NQR_line_MHz": 145}, "Br2": {"Vzz_1e21_V_per_m2": 50.6, "asymmetry": 0.71, "isotope": "79Br", "quadrupole_coupling_size_MHz": 378, "highest_NQR_line_MHz": 204}}}, "structure": {"cell": {"a": 8.202, "b": 8.302, "c": 7.197, "beta": 101.52}, "sites": [["Mn", "2a", 0, 0, 0], ["Au", "2c", 0, 0, 0.5], ["Br", "4i", 0.2878, 0, 0.9671], ["Br", "8j", 0.0754, 0.2085, 0.289]], "relaxed_in": "r²SCAN+U+rVV10 (U = 1.7 eV on Mn)", "starting_structure": "a calculated one from the Alexandria database"}, "ground_state": {"method": "r²SCAN+U+rVV10", "program": "dft", "energy_above_hull_meV_per_atom": 68, "magnetic_order": "antiferromagnetic"}, "notes_on_the_results": {"notes": ["By Löwdin's projections in the DFT code, Au's d orbitals hold 9.39 electrons, and dxy + dx²−y² − (dxz + dyz)/2 − dz² is −0.39, with z along the axis of Vzz. These counts move charge from anions to cations, so they compare only between sites with like neighbours, and to about 0.03 electron. A positive imbalance makes Vzz more positive, but uneven p orbitals, which aren't counted, often outweigh it.", "The gradient at Au is less sure than the known error says. Those of linear gold(I) were 11 to 38% too small, and those of square-planar gold(III) up to 1.9 mm/s off, most of all where the measured one is near zero.", "The remaining notes are on the crystal's structure and ground state.", "The electrons with a U may settle in several states, and this is the lowest that a search found in this cell."]}, "run_times": {"this_property": ["r²SCAN+U+rVV10 single point with electric field gradients (16 atoms, 96 k-points, spin-polarised): 41 s on 16 vCPUs (Intel Xeon).", "r²SCAN+U+rVV10 single point (16 atoms, 96 k-points, spin-polarised): 82 s on 16 vCPUs (Intel Xeon).", "Together these used 33 vCPU-minutes."]}}